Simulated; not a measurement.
{"formula": "CrZrSbO6", "space_group": "P4_2nm", "property": "altermagnetism and spin splitting", "method": {"name": "r²SCAN+U (U = 1 eV on Cr)", "program": "dft", "known_error": "Its classing of a given order agreed with a second analysis for all 137 antiferromagnets in our tests, so it is as sure as the calculated order and structure."}, "notes": ["The values leave out spin–orbit coupling.", "The remaining notes are on the crystal's structure and ground state.", "In our tests on oxides, the gap in r²SCAN with a U missed measured ones by 0.5 eV on average, and was about as often too wide as too narrow.", "r²SCAN+U can choose the wrong magnetic order, or give one to a crystal that really has none."], "values": {"is_altermagnet": false, "largest_spin_moment_within_a_sphere_μB": 2.46, "best_other_order_less_best_altermagnet_meV_per_magnetic_atom": -1.0}, "structure": {"cell": {"a": 4.709, "c": 9.357}, "sites": [["Cr", "2a", 0, 0, 0], ["Zr", "2a", 0, 0, 0.3304], ["Sb", "2a", 0, 0, 0.6658], ["O", "4c", 0.186, 0.186, 0.832], ["O", "4c", 0.1981, 0.1981, 0.5068], ["O", "4c", 0.2007, 0.2007, 0.1618]], "relaxed_in": "r²SCAN+U (U = 1 eV on Cr)", "starting_structure": "a calculated one from the Alexandria database"}, "ground_state": {"method": "r²SCAN+U", "program": "dft", "energy_above_hull_meV_per_atom": 43, "magnetic_order": "antiferromagnetic"}, "notes_on_the_results": {"notes": ["In the calculated order, spins are opposed in all of the Cr–Cr pairs at 4.71 Å and in half at 5.74 Å. The real crystal's pattern can be another.", "It isn't an altermagnet, since a translation takes one spin's atoms to the other's, which makes the two spins' bands the same at every k-point. Of the orders that were searched, the best altermagnet lies 1 meV per Cr higher. That compares the best order of each sort on the structure and k-points of the search's rougher runs, and so leaves out what each gains by relaxing."]}}